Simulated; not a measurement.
{"film": "amorphous In–Ga–Zn oxide (In:Ga:Zn = 5:1:3)", "defect": "an oxygen vacancy", "method": "Plane-wave PAW DFT in VASP 6.6.1, with the potentials In_d, Ga_d_GW, Zn, O and H, at 450 eV, in a periodic amorphous cell of about 72 metal atoms, made self-consistent at the one k-point (¼, ¼, ¼). Each run begins with a rough one in PBEsol, which in a charged cell gives a BRMIX warning, as it starts from neutral atoms. Every run is a single point at a structure that r²SCAN relaxed in our DFT code, in a cell that a learned potential had quenched. A defect's structure is a minimum from a search about one site. It needn't be the lowest there, nor its charge the stable one. The cell has one defect for about 100 O, and a uniform background cancels any charge. Its O are matched to the perfect film's by the least movement, which also names any vacant site, and a distance from the defect is from the nearest of that site and its H. The O K edge is the absorption of X-rays by one O's 1s electron, in the dipole approximation, as the mean of three polarisations. The cell is made self-consistent, without spin, with a whole 1s electron or half of one taken from that O and from the cell, in the meta-GGA r²SCAN or LAK. With that density held, the empty levels are found at four special k-points. A line's energy is its level, plus the cost in total energy of the whole hole in the same functional, plus one constant for each method, which puts crystalline ZnO's highest peak at 537.6 eV, the median of seven published spectra, which span 1.1 eV. Lines are Gaussians, 1 eV wide at half height, and there are no vibrations or excitations of a second electron. Everything is for 528 to 548 eV. The edge is where the cross-section first reaches 0.25 Mb, the mean energy is weighted by it, and a peak is a maximum that stands out by 3% of the highest. An initial-state shift is the depth of r²SCAN's 1s level with no hole, less the mean in the perfect cell. For that, the levels of the half of the atoms that lie furthest from the defect are aligned with the perfect cell's. The O is the hydroxyl's, or at a vacancy the one within 4 Å whose level the vacancy changes most, up or down. It's compared with the O at the same site of the perfect film. A film's spectrum would be the mean over all its O. The initial-state shifts aren't corrected for the charged defect's periodic images or background. In, Ga and Zn count as bonded to O within 2.65, 2.35 and 2.5 Å, and to H within 2.45, 2.2 and 2.25, and H to O within 1.3.", "film's_making": "The film is modelled by 6 cubic, periodic and stoichiometric cells of 168 atoms, with no surface and no hydrogen of their own. A learned potential cooled each from a melt, at 10 K/ps from 1,900 to 700 K, at no pressure. 2 more of this film's cells were dropped for beginning to crystallise. r²SCAN relaxed the cells to zero pressure, though a cube keeps a shear stress of about 1 GPa, and aged them: it put a vacancy (neutral, and +2) or a proton at each O, or a hydride beside each metal atom, relaxed, undid that and relaxed again, and kept any form that was over 0.04 eV lower with no O–O or metal–metal bond. A wider search can still find lower ones. A sputtered or ALD film isn't made so, and its structure may differ.", "known_errors": "At three sites in r²SCAN with a whole hole, a 3×3×3 mesh in place of the four k-points changed the cross-section by 1% on average, and moved the edge and peaks by at most 0.1 eV, though a faint peak can come or go. No larger cell was tried, and no second code has repeated a spectrum.", "lab_check": "Six measured peaks of crystalline β-Ga₂O₃, In₂O₃ and Mg(OH)₂ were compared with our nearest ones. On the scale that we had fixed beforehand, from the highest peaks of ZnO and MgO, r²SCAN's with a whole hole were 1.0 eV off on average, or 30% of the peaks' spacing, which misses our bar of 15%. That matched different peaks of MgO, so after seeing the spectra we set the scale here on ZnO alone. On it the miss is 0.5 eV (15%) with a whole hole in either functional, which is no fresh test. Half a hole does as well on the oxides, but gives no separate first peak in the hydroxide. The heights weren't checked, and we found no measured spectrum of a film like these or of a defect.", "series": "O K edges: oxygen vacancies in amorphous In–Ga–Zn oxide (In:Ga:Zn = 5:1:3)", "cell": {"name": "cell 6, site 122", "atoms_with_no_defect": "In40 Ga8 Zn24 O96", "side_Å": 12.89, "film's_density_g/cm³": 6.31}, "charge": "+2", "metals_about_the_vacant_site_in_the_perfect_film": "In2Zn2", "atoms_within_4_Å_of_the_defect_or_described_below,_by_their_numbers_in_this_cell,_xyz_in_Å": "the vacant site: 0.00 0.00 0.00; In 31: -0.54 -1.27 -1.53; O 126: -2.12 0.16 -0.52; Zn 60: 0.03 2.10 0.77; O 97: 1.60 1.15 1.44; O 160: 1.68 -1.31 -1.33; In 32: 2.49 -0.47 0.34; Zn 52: -2.37 0.44 1.33; O 100: -0.56 -2.82 0.07; O 151: -0.43 0.62 -2.79; O 88: -0.56 2.80 -0.95; O 131: -1.28 1.79 2.20; O 125: -1.86 -1.06 2.49; In 16: -2.19 1.76 -1.90; Zn 49: -0.97 -2.67 1.97; In 3: 0.95 2.37 -2.56; O 144: 2.53 -1.61 2.02; O 116: -2.54 -2.08 -2.01; Zn 59: -1.14 0.44 3.79", "O": "atom 160", "is": "the most changed O within 4 Å", "neighbours_(and_how_many_O_each_metal_has)": "Zn at 2.02 Å (4 O), In at 2.04 Å (4 O), Zn at 2.13 Å (4 O), In at 2.23 Å (6 O)", "from_the_defect_Å": 2.51, "in_the_perfect_film": "Zn at 1.97 Å (4 O), Zn at 1.99 Å (4 O), In at 2.07 Å (5 O), In at 2.20 Å (6 O)", "moved_from_there_Å": 0.31, "initial-state_shift_in_r²SCAN_eV": 0.81, "of_which_the_change_from_the_perfect_film_eV": 0.73, "absorption_in_the_perfect_film": {"cross-section_in_Mb_at_every_0.5_eV_from_528_eV": {"r²SCAN, whole hole": "0.00 0.00 0.00 0.00 0.00 0.02 0.06 0.13 0.23 0.37 0.54 0.69 0.79 0.87 1.02 1.12 0.93 0.77 0.77 0.83 0.84 0.77 0.72 0.72 0.69 0.58 0.46 0.39 0.37 0.34 0.30 0.24 0.24 0.26 0.26 0.26 0.28 0.30 0.33 0.38 0.40", "r²SCAN, half a hole": "0.00 0.00 0.00 0.00 0.02 0.04 0.09 0.16 0.26 0.39 0.53 0.65 0.71 0.78 0.99 1.11 0.98 0.89 0.97 1.04 1.00 0.94 0.96 1.04 0.93 0.73 0.60 0.56 0.51 0.45 0.35 0.31 0.32 0.31 0.30 0.30 0.31 0.34 0.38 0.40 0.42", "LAK, whole hole": "0.00 0.00 0.00 0.00 0.00 0.02 0.07 0.14 0.24 0.37 0.54 0.69 0.81 0.89 1.04 1.09 0.89 0.74 0.74 0.79 0.78 0.72 0.67 0.66 0.65 0.55 0.44 0.38 0.36 0.33 0.29 0.24 0.24 0.26 0.26 0.26 0.28 0.30 0.33 0.38 0.40"}, "peaks_in_eV_(and_Mb)": {"r²SCAN, whole hole": "535.4 (1.13), 537.7 (0.85)", "r²SCAN, half a hole": "535.4 (1.11), 537.5 (1.04), 539.5 (1.04)", "LAK, whole hole": "535.3 (1.10), 537.7 (0.80)"}, "edge_eV": {"r²SCAN, whole hole": 532.08, "r²SCAN, half a hole": 531.94, "LAK, whole hole": 532.04}, "mean_energy_eV": {"r²SCAN, whole hole": 538.4, "r²SCAN, half a hole": 538.65, "LAK, whole hole": 538.36}}, "absorption_with_the_defect": {"cross-section_in_Mb_at_every_0.5_eV_from_528_eV": {"r²SCAN, whole hole": "0.00 0.00 0.00 0.00 0.01 0.09 0.22 0.28 0.41 0.69 0.86 0.86 0.87 0.88 0.90 1.01 0.93 0.65 0.53 0.51 0.55 0.63 0.62 0.51 0.47 0.52 0.51 0.46 0.40 0.35 0.32 0.29 0.27 0.28 0.30 0.31 0.31 0.32 0.36 0.38 0.38", "r²SCAN, half a hole": "0.00 0.00 0.00 0.00 0.03 0.12 0.23 0.33 0.51 0.70 0.83 0.84 0.87 0.92 1.06 1.23 1.11 0.86 0.68 0.64 0.75 0.82 0.72 0.63 0.68 0.69 0.63 0.56 0.49 0.44 0.38 0.34 0.33 0.33 0.35 0.34 0.34 0.37 0.40 0.39 0.40", "LAK, whole hole": "0.00 0.00 0.00 0.00 0.03 0.14 0.25 0.26 0.43 0.73 0.86 0.83 0.85 0.85 0.87 0.97 0.88 0.62 0.51 0.49 0.52 0.59 0.57 0.48 0.44 0.50 0.51 0.46 0.39 0.33 0.31 0.29 0.28 0.28 0.30 0.31 0.30 0.32 0.35 0.37 0.37"}, "peaks_in_eV_(and_Mb)": {"r²SCAN, whole hole": "535.6 (1.02), 538.7 (0.64), 540.7 (0.52)", "r²SCAN, half a hole": "535.6 (1.24), 538.4 (0.82), 540.2 (0.70)", "LAK, whole hole": "533.0 (0.86), 535.6 (0.98), 538.6 (0.60), 540.8 (0.52)"}, "edge_eV": {"r²SCAN, whole hole": 531.19, "r²SCAN, half a hole": 531.12, "LAK, whole hole": 531.03}, "mean_energy_eV": {"r²SCAN, whole hole": 538.08, "r²SCAN, half a hole": 538.18, "LAK, whole hole": 538.03}}, "change_from_the_perfect_film_eV": {"edge": {"r²SCAN, whole hole": -0.89, "r²SCAN, half a hole": -0.82, "LAK, whole hole": -1.02}, "mean energy": {"r²SCAN, whole hole": -0.31, "r²SCAN, half a hole": -0.47, "LAK, whole hole": -0.34}}, "run_times": ["r²SCAN ground state, with core levels and field gradients, in VASP, 2 runs (167 to 168 atoms): 622 to 766 s each on 16 vCPUs (AMD EPYC, Intel Xeon).", "r²SCAN single point with a core hole, and its absorption at that density, in VASP, 2 runs (167 to 168 atoms): 2,437 to 3,377 s each on 16 vCPUs (AMD EPYC, Intel Xeon).", "r²SCAN single point with half a core hole, and its absorption at that density, in VASP, 2 runs (167 to 168 atoms): 1,414 to 2,177 s each on 16 vCPUs (AMD EPYC, Intel Xeon).", "LAK single point with a core hole, and its absorption at that density, in VASP, 2 runs (167 to 168 atoms): 1,706 to 2,450 s each on 16 vCPUs (AMD EPYC, Intel Xeon).", "LAK ground state, with core levels and field gradients, in VASP, 2 runs (167 to 168 atoms): 808 to 1,006 s each on 16 vCPUs (AMD EPYC)."]}